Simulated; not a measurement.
{"fragment": "Al(CH3)Cl", "formula": "AlCH3Cl", "face": "NiAl(110)", "about": "Part of a network of reactions for the thermal atomic layer deposition of NiAl on itself. The slab was cut from the crystal at rev-vdW-DF2's lattice (a = 2.881 Å), and is 6.2 Å thick, with its lowest 50% of atoms held and Al and Ni outermost. In rev-vdW-DF2 it had the lowest surface energy of 8 endings of 5 low-index faces that aren't polar, each in its smallest cell, at chemical potentials midway between those of the film's equilibria with its two neighbouring solids. In rev-vdW-DF2's tests of this slab with Cl, CO and an adatom, a finer k-mesh than the energies' moved an energy of adsorption by up to 0.02 eV (1.2%), a wider cell (where the site was the same) by 0.01 eV (1.1%), and more held layers by 0.04 eV (2.9%), where the percentages are of those energies' mean size.", "method": "Plane-wave PAW DFT. rev-vdW-DF2 made the structures and vibrations, from starts that learned potentials proposed, and r²SCAN+rVV10, optB88-vdW and RPBE are single points on those structures. optB88-vdW is close kin to rev-vdW-DF2, so their agreement shows little, and RPBE has no dispersion, so it binds large fragments too weakly. A star marks what is adsorbed. Each fragment is alone in its cell on a clean face, where a film that grows is crowded and rough. Energies are electronic, with no zero-point energy unless they say so. The slab is Al32Ni32, with its lowest 32 atoms held, in a cell of 0.94 nm² by 25 Å, with a dipole correction. Its k-mesh is 2×2 shifted for structures and 3×3 for energies, which are extrapolated from a Gaussian smearing of 0.2 eV. Each energy had a search for lower electronic states. rev-vdW-DF2's also tested for a magnet, and the other methods have spin only where it found one. Free molecules and solids were relaxed in rev-vdW-DF2 too, in cells and meshes of their own, and each method has one cutoff for them and the slab. Atoms count as bonded within 1.22 times the sum of their covalent radii plus 0.1 Å, and hollows of different stacking aren't told apart. Wavenumbers are with the slab held still, so by the reduced mass the stretch of a bond to one of its atoms is too low, by up to about half where that atom is much the lighter.", "search": "The learned potential PET-MAD relaxed 112 starts, which were made by docking it at random sites. It then tried 64 changes to the lowest. Another learned potential relaxed 144 more starts. DFT relaxed 5 of the proposed structures.", "known_errors": ["Against 9 binding energies of H, O and small molecules on Ru, Rh and Ir, derived from measurements, the mean absolute error was 0.33 eV (29% of the mean size) in rev-vdW-DF2, 0.49 (43%) in r²SCAN+rVV10, 0.33 (29%) in optB88-vdW and 0.29 (25%) in RPBE. In rev-vdW-DF2, all of them were too strong. RPBE's error is mostly that of NH₃ and two alkanes, which it binds too weakly or not at all. In rev-vdW-DF2, 7 differences between them of over 0.2 eV (0.61 on average) were 25% off, and 100% had the right sign. So rev-vdW-DF2 missed our pass mark (0.2 eV and 25%, with differences under 50% off and 85% right in sign). Trends between faces are barely tested. No measured case had a halogen, a precursor or a large ligand, or was on Mo or a compound.", "In all 26 whole reactions that were checked against tabulated enthalpies (of metal halides, carbonyls and RuO₄), all four methods put the way from the gaseous precursor to the film too far uphill, by a mean 1.6 to 1.9 eV a molecule (47% to 57% of the mean size). Their spread doesn't show this error, and how it's shared among the steps is unknown.", "A random 75 early fragments were searched again, about three times as hard and from another seed. In rev-vdW-DF2 that found a state over 0.1 eV lower (3% of a mean formation energy) in 6 of them, by at most 0.8 eV. The larger ones among them had had about 50 to 65 starts on PET-MAD, where later ones have 112."], "first_starts_that_became_something_else_on_PET-MAD": {"AlCl* + CH3*": 3, "Al(CH3)* + Cl*": 1}, "formation_energy_eV": {"reaction": "Al(solid) + CH4(g) + HCl(g) → Al(CH3)Cl* + H2(g)", "rev-vdW-DF2": -1.75, "r²SCAN+rVV10": -1.89, "optB88-vdW": -1.92, "RPBE": -1.1, "range": "0.82 eV, 49% of their mean size (0.17 eV without RPBE)", "signs": "agree"}, "in_rev-vdW-DF2": {"bonded": "Al to 2 Al and 2 Ni; Cl to 1 Al", "bonds_to_the_slab_Å": {"Al1–Ni(s)": [2.46, 2.46], "Al1–Al(s)": [2.84, 2.87], "Cl6–Al(s)": [2.52]}, "own_bonds_Å": {"Al1–C2": 1.96, "C2–H3": 1.1, "C2–H4": 1.1, "C2–H5": 1.1, "Al1–Cl6": 2.27}, "bader_charge_e": 0.32, "bader_charges_e": {"Al1": 1.87, "C2": -0.72, "H3": 0.01, "H4": 0.0, "H5": 0.01, "Cl6": -0.85}, "work_function_eV": {"clean": 4.89, "with_it": 4.84}, "d_band_centre_of_the_bonded_atoms_when_clean_eV": -1.53, "largest_move_of_a_slab_atom_Å": 0.14, "wavenumbers_cm-1": "47 63 67 95 121 127 143 226 353 616 631 662 1168 1390 1393 2928 3004 3011", "structure_Å": "Al1 0.00 0.00 1.91; C2 -0.93 0.65 3.51; H3 -0.25 1.26 4.13; H4 -1.81 1.28 3.25; H5 -1.28 -0.19 4.12; Cl6 1.77 -1.25 2.62; Al(s) 1.79 -1.26 0.10; Al(s) -1.69 1.20 -0.08; Ni(s) -0.76 -1.13 -0.14; Ni(s) 0.82 1.10 -0.14"}, "run_times": ["a search for a fragment's poses with the learned potential PET-MAD (70 atoms): 446 s on 16 vCPUs (AMD EPYC).", "relaxations with a learned potential, and not DFT (70 atoms): 15 s on one shared H100.", "rev-vdW-DF2 relaxation of a slab, 6 runs (64 to 70 atoms): 23 to 210 s each on 16 vCPUs (AMD EPYC, Intel Xeon).", "rev-vdW-DF2 single point on a slab, with a search for lower electronic states, 3 runs (64 to 70 atoms): 12 to 241 s each on 16 vCPUs (AMD EPYC).", "r²SCAN+rVV10 single point on a slab, with a search for lower electronic states, 2 runs (64 to 70 atoms): 68 to 176 s each on 16 vCPUs (AMD EPYC).", "optB88-vdW single point on a slab, with a search for lower electronic states, 2 runs (64 to 70 atoms): 25 to 55 s each on 16 vCPUs (AMD EPYC).", "RPBE single point on a slab, with a search for lower electronic states, 2 runs (64 to 70 atoms): 17 to 35 s each on 16 vCPUs (AMD EPYC).", "rev-vdW-DF2 force constants of an adsorbate by finite differences in the DFT code (70 atoms): 489 s on 16 vCPUs (AMD EPYC)."]}